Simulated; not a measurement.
{"formula": "LiLuSiO4", "space_group": "Pnma", "property": "lattice thermal conductivity", "of": {"temperature_K": 300}, "method": {"name": "the phonons' Boltzmann equation with three-phonon, four-phonon and isotope scattering, and wave-like tunnelling between branches, on forces from r²SCAN", "program": "The DFT code, phono3py 4.13 and FourPhonon 1.3, with our own scripts for the force constants", "known_error": "In our tests near 300 K, some in PBEsol, crystals that were too anharmonic for this method or had imaginary modes came out at 0.3 to 4 times the measured value."}, "notes": ["The crystal is taken as perfectly ordered, and any mixing of its elements on one kind of site, as in a solid solution, would usually lower the conductivity, and greatly if their masses differ widely.", "An element's sites are numbered in the order in which the structure lists them.", "Wavevectors q are in the reciprocal axes of the conventional cell.", "The remaining notes are on the crystal's structure and ground state.", "The gap in r²SCAN is typically 20 to 30% too narrow, by our tests."], "caution": "Some of these results are doubtful; see the notes after them.", "values": {"conductivity_W_per_m_K": null}, "structure": {"cell": {"a": 10.702, "b": 6.198, "c": 4.881}, "sites": [["Li", "4a", 0, 0, 0], ["Lu", "4c", 0.2232, 0.25, 0.4767], ["Si", "4c", 0.4129, 0.25, 0.9149], ["O", "4c", 0.0519, 0.25, 0.7158], ["O", "4c", 0.4037, 0.25, 0.2434], ["O", "8d", 0.1621, 0.545, 0.2714]], "relaxed_in": "r²SCAN", "starting_structure": "a guess, made by putting other elements into another crystal's structure, and relaxing or resizing it with learned potentials"}, "ground_state": {"method": "r²SCAN", "program": "dft", "energy_above_hull_meV_per_atom": 0, "magnetic_order": "none"}, "notes_on_the_results": {"notes": ["The conductivity isn't settled, since the calculation gives its phonons a mean width of 15.7% of their frequencies, counting none as over 100%, which is too wide for the method, whose limit is 8%. That width may be the method's error, since the crystal has stiff bonds, with phonons up to 1073 cm⁻¹, and where such bonds swing, as in a molecular ion, this method can overstate four-phonon scattering. Without four-phonon scattering, whose calculated rates are unsure once they are so high, the mean width would be 5.1%. The fitted force constants give no imaginary phonon.", "The solution itself came to 1.60 W/(m K), as a mean over directions. That and the figures below may be far off, and count as no values. In our tests, crystals that were too anharmonic mostly came out at 0.4 to 0.9 times their measured conductivities, but CuI at 4 times. The force constants were fitted to the forces in 50 randomly displaced supercells, with Born charges found by perturbation theory with r²SCAN.", "By direction, the solution came to 1.42 W/(m K) along a, 1.91 along b and 1.48 along c.", "The heat capacity is 2.55 MJ/(m³ K). In displacements as large as classical thermal motion's, the cubic forces are 14% of the harmonic ones. The strongest bonds set that figure, which says little of a loosely held atom. Over all the modes, most of which carry little heat, the phonons' widths are on average 15.7% of their frequencies, and would be 5.1% without four-phonon scattering. Four-phonon collisions make 23% of the scattering of those that carry the heat.", "Half of the heat is carried by phonons below 45 cm⁻¹, and nine tenths below 495, in a spectrum that reaches 1073 and whose widest gap runs from 643 to 815. Half is carried by free paths of over 13 nm, in modes that hold 0.48% of the heat capacity. Half is carried by phonons that are faster than 2.6 km/s, and half by those that live longer than 4.6 ps. These medians follow whichever modes still carry the heat, so more scattering can raise them.", "By frequency, in steps of 100 cm⁻¹ from zero, the shares of the heat are 77, 4, 3, 3, 3, 2, 1, 0 and 3%, with 4% above 900. By branch, counted from the lowest at each wavevector, the first 6 carry 17, 38, 13, 5, 3 and 1%, and the other 78 together 23%.", "These are the 8 modes with the largest shares of the heat on this mesh of 189 wavevectors, each with its number of equivalent wavevectors, its frequency, speed and lifetime, and their joint share: branch 2 at q = (0, 1/7, 0), ×2, 25 cm⁻¹, 3.1 km/s, 31 ps, 5.7%; branch 3 at q = (0, 1/7, 0), ×2, 45 cm⁻¹, 5.6 km/s, 9.0 ps, 5.1%; branch 2 at q = (1/3, 1/7, 0), ×4, 39 cm⁻¹, 2.6 km/s, 18 ps, 5.1%; branch 2 at q = (1/3, 0, 0), ×2, 33 cm⁻¹, 3.0 km/s, 20 ps, 5.0%; branch 2 at q = (0, 1/7, 1/9), ×4, 35 cm⁻¹, 3.1 km/s, 14 ps, 4.4%; branch 2 at q = (1/3, 0, 1/9), ×4, 40 cm⁻¹, 2.8 km/s, 13 ps, 4.2%; branch 2 at q = (1/3, 1/7, 1/9), ×8, 46 cm⁻¹, 2.6 km/s, 6.0 ps, 2.8%; branch 2 at q = (0, 0, 1/9), ×2, 24 cm⁻¹, 3.0 km/s, 16 ps, 2.6%. The modes nearest Γ also stand for the longer waves that the mesh misses, so their shares, and those of the lowest frequencies, depend on the mesh. The four-phonon rates are sampled at random, so the lifetime and share of a mode that is scattered mostly that way can be far off.", "It would be 34% higher without four-phonon scattering, 1% higher with one isotope of each element, and the same by relaxation times. Tunnelling between modes gives 27% of it, or 0.43 W/(m K), which is left out of the shares of the heat above. Our own correction for the longest sound waves, which phono3py's mesh samples poorly, gives 14% of the conductivity. In grains of 100 nm, whose walls scatter every phonon, it is 1.37 W/(m K), or 86% as much. That includes 0.43 W/(m K) of tunnelling, which was calculated again with the walls' scattering added to the modes' widths. Of the heat in those grains, tunnelling aside, half is carried below 57 cm⁻¹ and nine tenths below 601, and the lowest three branches carry 61%. With tunnelling, the conductivity within such a grain is 1.19 W/(m K) along a, 1.61 along b and 1.31 along c. Tunnelling isn't calculated again for the mean values without four-phonon scattering and with one isotope of each element, but is held at 0.43 W/(m K).", "By the fitted force constants, the lowest optical mode at Γ is 70 cm⁻¹, moving the atoms mostly along c, with 78% of its kinetic energy on Lu and 16% on O (11% on O3); and the lowest mode of the waves that double the cell, at q = (1/2, 0, 0), is 43 cm⁻¹, moving the atoms mostly along c, with 71% of its kinetic energy on Lu and 19% on O (11% on O3). A mode can be low because its atoms are heavy, so these shares needn't show which atom is held most loosely.", "At 300 K its phonons are strongly damped. Heat then also shifts their frequencies, which is left out, and can change the value by a third or more. The widths and the four-phonon share may be too high, and the conductivity too low, since the crystal has stiff bonds, with phonons up to 1073 cm⁻¹, and where such bonds swing, as in a molecular ion, this method can overstate four-phonon scattering.", "A separate calculation of its harmonic spectrum, by frozen waves, found no imaginary mode at its own wavevectors."]}, "run_times": {"this_property": ["Drawing of randomly displaced supercells: 2 s on 4 vCPUs (AMD EPYC).", "r²SCAN single point, 54 runs: from 7 s (84 atoms, 4 k-points) to 54 s (84 atoms, 2×2×2 k-mesh) on 16 vCPUs, summing to 18 min.", "r²SCAN DFPT permittivity and Born charges with their ground state (28 atoms, 36 k-points, further k-points of its own for the field's response): 27 s on 16 vCPUs (Intel Xeon).", "phono3py and FourPhonon, phonon Boltzmann transport with three-phonon scattering and randomly sampled four-phonon processes, after a fit of force constants to given forces (28 atoms, 189 three-phonon q-points): 7.5 min on 16 vCPUs (AMD EPYC).", "Together these used 6.8 vCPU-hours."]}}